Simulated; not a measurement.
{"material": "amorphous SiO₂/largely crystalline HfO₂ with an oxide layer of 50% Ga and 50% V", "family": "dipole layers between amorphous silica and largely crystalline hafnia", "design": {"dopant": "V", "codopant": "Ga", "share": 50}, "added_cations_1e14_per_cm2": {"Ga": 3.63, "V": 3.63}, "method": "Learned potentials made this structure. NEP89 quenched the two films, and PET-MAD relaxed them, and then, with every mass set to 25 u, melted the middle of the stack at 5000 K, held it at 3200 K for 4.5 ps, cooled it to 1400 K in 9 ps and then to 100 K, and relaxed it. r²SCAN at 500 eV (PAW, Γ point, dipole correction) then relaxed it for up to 12 steps, towards 0.12 eV/Å. Atoms tagged 0 stayed where the potentials put them, and those tagged 2 moved as one body. The undoped stacks' and crystalline oxides' values were calculated beforehand in the DFT code, with the same PAW files. A threshold shift is the vacuum step of a blank, which is the same stack with a layer of HfO₂, less this stack's.", "check_against_measurements": "This method missed its check: for six elements, differences between mean shifts were 0.32 V off, where 0.25 was allowed and predicting no change gives 0.44. That supports a large change's direction, and not its size. The other quantities are unchecked. No measured shift was compared for Ga. No measured shift was compared for V.", "limits": "There is no silicon channel, gate metal or fixed charge, and the layer was put at the interface by hand. The potentials have no explicit long-range electrostatics. PET-MAD's energies favour large dipoles more than r²SCAN's do, so it probably exaggerates differences between layers. The slab's free faces can set its gap. The melt's height is fixed by an assumed volume for each oxide, which the added thickness mostly repeats.", "note": "This is one small glass. Its step scatters from glass to glass by 0.6 to 1.2 V, depending on the layer, so only the mean of many is a prediction. A state's shares are as the DFT code divides it among the atoms, and another division would give other shares.", "zero_of_the_shifts": "The blank only adds HfO₂ to HfO₂, which should shift nothing, yet its vacuum step lies 0.26 ± 0.05 V from that of the stack with no layer, for an unknown cause. So the zero of these shifts is unsure by about that much, and those from the blank were mostly more negative than the measured ones. This layer's mean shift is negative from the blank and positive from the stack with no layer, so the calculation doesn't show which way it moves a threshold.", "threshold_shift_of_all_cells_V": {"mean": -0.063, "standard_error": 0.073, "cells": 124, "mean_from_the_stack_with_no_layer": 0.216}, "r2SCAN": {"vacuum_step_hafnia_less_silica_eV": -1.044, "slab_gap_eV": 1.862, "highest_filled_state_shares": {"Si": 0.0, "O": 0.95, "Hf": 0.05, "V": 0.0, "Ga": 0.0}, "lowest_empty_state_shares": {"Si": 0.0, "O": 0.24, "Hf": 0.03, "V": 0.73, "Ga": 0.0}, "threshold_shift_V": -0.557, "largest_force_left_eV_per_angstrom": 0.083, "dopants": {"Ga": {"effective_coordination_number": 4.12, "oxygen_bond_angstrom": 1.865, "share_of_its_oxygens_on_Si": 0.43, "share_of_its_oxygens_on_Hf": 0.57}, "V": {"effective_coordination_number": 4.03, "oxygen_bond_angstrom": 1.72, "share_of_its_oxygens_on_Si": 0.25, "share_of_its_oxygens_on_Hf": 0.56}}, "Si_O_Si_bridges": 40, "oxygens_on_one_Si": 15, "O_O_bonds": 0}, "structure_from_the_learned_potentials": {"cell_angstrom": [10.5, 10.5, 29.0], "elements": "Si Si Si Si O Si O O O O O O O O Si O Si O O O O Si Si O Si O Si Si O Si O Si O O Si O O Si Si O Si O O O Si O Si O O O O O O O O Si O O O Si O O O O O O Si O O O Si O O O O Hf Hf Hf O O Hf O Hf O Hf O O Hf O O Hf Hf O O Hf Hf O O Hf Hf O O O O Hf O O Hf O Hf O O Hf O O O O O O O Hf O O O O Hf Hf O O O O O Hf Hf O O O O O O O O Hf Hf O O V O O O O V V O O O O Ga O O O Ga O Ga O V O Ga", "tags": "101101010100101010011001100100000010100100011100110111110010110101011110122222222111122111122121111111221112212121212212111211212211122212122222111111111111111111111111", "positions_angstrom": [[4.873, 2.654, 13.486], [0.029, 0.477, 6.106], [4.314, 1.222, 10.881], [1.402, 1.069, 9.782], [0.359, 4.674, 5.467], [9.232, 2.467, 10.824], [9.82, 3.483, 7.489], [8.458, 1.203, 11.507], [0.684, 6.24, 7.677], [7.062, 9.536, 11.944], [0.181, 1.954, 5.455], [3.672, 9.9, 7.758], [10.472, 7.343, 10.109], [10.15, 7.222, 5.478], [4.47, 3.844, 9.419], [7.643, 7.976, 5.556], [10.133, 6.536, 8.866], [6.54, 6.491, 7.354], [8.519, 3.264, 5.186], [4.878, 10.429, 10.07], [6.439, 3.117, 13.827], [5.299, 6.483, 8.366], [2.772, 0.63, 7.157], [4.032, 3.867, 12.775], [8.341, 10.093, 11.228], [7.267, 3.893, 7.408], [9.726, 9.904, 8.627], [2.924, 4.599, 11.787], [4.418, 3.445, 7.858], [9.18, 8.419, 5.983], [9.658, 9.838, 5.307], [4.358, 3.107, 6.287], [4.987, 6.878, 5.275], [2.139, 1.494, 8.385], [0.997, 4.147, 13.938], [1.559, 10.446, 6.315], [4.694, 8.132, 12.319], [0.732, 6.16, 6.047], [6.57, 6.749, 5.766], [5.33, 8.033, 8.88], [3.713, 6.039, 5.938], [9.44, 8.628, 7.602], [3.912, 6.239, 7.542], [5.032, 2.516, 10.167], [4.248, 9.217, 9.176], [3.231, 6.156, 11.626], [8.556, 4.02, 8.363], [9.779, 0.637, 7.551], [4.749, 1.374, 12.453], [9.879, 7.01, 15.816], [2.232, 6.563, 5.545], [0.239, 2.075, 10.326], [5.347, 5.256, 9.454], [9.712, 9.439, 11.751], [8.367, 3.025, 9.578], [0.971, 10.059, 15.261], [7.074, 5.351, 5.115], [8.817, 5.601, 8.686], [9.059, 3.578, 11.955], [9.993, 3.36, 5.878], [1.422, 4.379, 12.368], [2.661, 1.075, 10.829], [3.708, 4.437, 5.59], [0.635, 10.136, 9.444], [3.584, 1.677, 6.198], [3.206, 7.815, 15.5], [7.146, 3.866, 5.784], [3.07, 4.071, 10.233], [3.173, 8.419, 10.092], [8.441, 9.944, 9.592], [3.341, 7.757, 11.592], [5.812, 2.971, 5.554], [1.044, 0.283, 20.227], [0.718, 6.675, 23.832], [7.721, 6.674, 23.825], [4.221, 0.056, 22.354], [5.97, 2.72, 23.455], [7.72, 0.058, 22.356], [5.97, 4.191, 22.062], [9.472, 6.719, 21.869], [9.469, 2.72, 23.461], [0.658, 3.196, 16.812], [4.342, 4.296, 18.44], [7.838, 8.768, 16.496], [1.35, 6.918, 16.06], [5.971, 6.718, 21.869], [9.471, 4.191, 22.071], [2.382, 2.142, 16.093], [3.744, 5.429, 20.046], [2.655, 8.616, 18.541], [7.59, 4.6, 18.105], [7.721, 5.306, 22.352], [7.716, 3.868, 23.882], [9.539, 0.027, 18.043], [0.72, 5.308, 22.357], [6.227, 1.687, 19.712], [4.363, 2.632, 19.546], [7.717, 5.701, 20.209], [6.562, 2.216, 16.017], [2.424, 1.752, 19.764], [1.48, 3.346, 19.468], [2.577, 0.007, 15.022], [2.467, 1.471, 21.872], [2.469, 9.444, 22.071], [0.807, 9.876, 18.465], [0.436, 8.087, 19.408], [1.443, 5.464, 14.791], [0.718, 0.058, 22.358], [5.972, 1.468, 21.872], [6.251, 7.155, 19.815], [2.466, 6.722, 21.874], [5.34, 9.519, 14.622], [4.22, 5.306, 22.353], [4.263, 9.867, 17.067], [4.222, 6.673, 23.827], [8.072, 8.052, 19.342], [9.469, 9.442, 22.066], [4.221, 3.866, 23.88], [5.857, 8.773, 18.538], [5.971, 9.44, 22.065], [7.763, 9.815, 18.251], [7.44, 0.155, 20.142], [6.562, 0.965, 17.684], [0.72, 1.425, 23.832], [1.795, 6.007, 17.832], [9.547, 6.682, 19.801], [2.47, 2.72, 23.458], [4.277, 7.947, 20.136], [7.719, 9.116, 23.882], [0.717, 9.118, 23.883], [0.786, 5.694, 20.304], [7.318, 3.207, 19.531], [2.34, 6.899, 19.762], [2.469, 7.97, 23.459], [4.221, 9.115, 23.881], [0.72, 3.868, 23.885], [3.152, 3.658, 17.085], [7.72, 1.425, 23.831], [2.174, 0.915, 17.921], [4.219, 1.424, 23.826], [2.47, 4.192, 22.068], [9.469, 1.471, 21.875], [5.97, 7.968, 23.455], [9.469, 7.969, 23.455], [4.238, 0.133, 20.015], [8.256, 3.185, 16.802], [0.276, 8.31, 12.538], [9.57, 5.224, 18.355], [4.549, 2.16, 15.054], [0.421, 1.002, 15.67], [0.297, 9.216, 14.105], [4.23, 9.273, 18.933], [8.163, 7.32, 15.654], [5.818, 5.795, 18.479], [7.51, 6.041, 16.506], [1.007, 9.024, 16.524], [9.938, 3.7, 14.344], [0.747, 4.392, 18.196], [10.186, 6.896, 12.901], [2.014, 8.341, 12.327], [7.371, 7.498, 14.119], [9.726, 2.494, 15.857], [8.262, 1.691, 14.842], [6.192, 8.586, 13.19], [5.868, 3.639, 17.218], [3.916, 9.355, 15.503], [1.919, 2.896, 14.372], [8.311, 2.938, 13.452]]}, "structure_after_r2SCAN": {"cell_angstrom": [10.5, 10.5, 29.0], "elements": "Si Si Si Si O Si O O O O O O O O Si O Si O O O O Si Si O Si O Si Si O Si O Si O O Si O O Si Si O Si O O O Si O Si O O O O O O O O Si O O O Si O O O O O O Si O O O Si O O O O Hf Hf Hf O O Hf O Hf O Hf O O Hf O O Hf Hf O O Hf Hf O O Hf Hf O O O O Hf O O Hf O Hf O O Hf O O O O O O O Hf O O O O Hf Hf O O O O O Hf Hf O O O O O O O O Hf Hf O O V O O O O V V O O O O Ga O O O Ga O Ga O V O Ga", "tags": "101101010100101010011001100100000010100100011100110111110010110101011110122222222111122111122121111111221112212121212212111211212211122212122222111111111111111111111111", "positions_angstrom": [[4.813, 2.72, 13.424], [0.029, 0.477, 6.106], [4.279, 1.237, 10.875], [1.383, 1.08, 9.777], [0.359, 4.674, 5.467], [9.208, 2.478, 10.809], [9.82, 3.483, 7.489], [8.408, 1.235, 11.483], [0.684, 6.24, 7.677], [6.957, 9.587, 11.842], [0.181, 1.954, 5.455], [3.672, 9.9, 7.758], [10.404, 7.437, 10.054], [10.15, 7.222, 5.478], [4.447, 3.859, 9.407], [7.643, 7.976, 5.556], [10.107, 6.572, 8.835], [6.54, 6.491, 7.354], [8.519, 3.264, 5.186], [4.842, 10.444, 10.064], [6.368, 3.22, 13.732], [5.299, 6.483, 8.366], [2.772, 0.63, 7.157], [3.956, 3.902, 12.7], [8.263, 10.14, 11.177], [7.267, 3.893, 7.408], [9.726, 9.904, 8.627], [2.864, 4.643, 11.713], [4.418, 3.445, 7.858], [9.18, 8.419, 5.983], [9.658, 9.838, 5.307], [4.358, 3.107, 6.287], [4.987, 6.878, 5.275], [2.139, 1.494, 8.385], [0.913, 4.271, 13.856], [1.559, 10.446, 6.315], [4.579, 8.227, 12.318], [0.732, 6.16, 6.047], [6.57, 6.749, 5.766], [5.323, 8.033, 8.892], [3.713, 6.039, 5.938], [9.44, 8.628, 7.602], [3.912, 6.239, 7.542], [4.991, 2.535, 10.171], [4.24, 9.222, 9.167], [3.24, 6.185, 11.549], [8.556, 4.02, 8.363], [9.779, 0.637, 7.551], [4.708, 1.403, 12.443], [9.817, 7.148, 15.73], [2.232, 6.563, 5.545], [0.214, 2.079, 10.32], [5.343, 5.256, 9.452], [9.616, 9.478, 11.736], [8.346, 3.018, 9.56], [0.912, 10.172, 15.158], [7.074, 5.351, 5.115], [8.817, 5.601, 8.686], [9.039, 3.618, 11.908], [9.993, 3.36, 5.878], [1.352, 4.483, 12.283], [2.628, 1.094, 10.834], [3.708, 4.437, 5.59], [0.626, 10.144, 9.451], [3.584, 1.677, 6.198], [3.167, 7.955, 15.422], [7.146, 3.866, 5.784], [3.018, 4.095, 10.168], [3.128, 8.44, 10.042], [8.414, 9.981, 9.552], [3.276, 7.786, 11.54], [5.812, 2.971, 5.554], [0.966, 0.475, 20.115], [0.646, 6.881, 23.716], [7.649, 6.881, 23.709], [4.149, 0.262, 22.238], [5.898, 2.927, 23.339], [7.648, 0.264, 22.24], [5.898, 4.397, 21.946], [9.4, 6.926, 21.753], [9.397, 2.926, 23.345], [0.583, 3.311, 16.725], [4.256, 4.486, 18.301], [7.782, 8.885, 16.434], [1.292, 7.069, 15.939], [5.899, 6.925, 21.753], [9.399, 4.398, 21.955], [2.311, 2.279, 16.005], [3.682, 5.632, 19.915], [2.591, 8.794, 18.452], [7.521, 4.753, 18.009], [7.649, 5.512, 22.236], [7.644, 4.074, 23.766], [9.462, 0.206, 17.932], [0.648, 5.514, 22.241], [6.13, 1.868, 19.599], [4.277, 2.842, 19.433], [7.647, 5.883, 20.092], [6.485, 2.343, 15.946], [2.35, 1.944, 19.654], [1.398, 3.531, 19.364], [2.513, 0.128, 14.907], [2.395, 1.678, 21.756], [2.397, 9.65, 21.955], [0.73, 10.058, 18.365], [0.358, 8.269, 19.293], [1.378, 5.592, 14.694], [0.646, 0.264, 22.242], [5.9, 1.674, 21.756], [6.169, 7.326, 19.695], [2.394, 6.929, 21.758], [5.296, 9.675, 14.551], [4.148, 5.513, 22.237], [4.174, 10.042, 16.975], [4.15, 6.879, 23.711], [7.992, 8.238, 19.258], [9.397, 9.649, 21.95], [4.149, 4.072, 23.764], [5.773, 8.936, 18.416], [5.899, 9.647, 21.949], [7.694, 9.99, 18.17], [7.357, 0.342, 20.037], [6.478, 1.114, 17.592], [0.648, 1.632, 23.716], [1.724, 6.171, 17.71], [9.471, 6.862, 19.688], [2.398, 2.926, 23.342], [4.211, 8.15, 20.058], [7.647, 9.323, 23.766], [0.645, 9.324, 23.767], [0.712, 5.889, 20.194], [7.246, 3.369, 19.449], [2.263, 7.086, 19.659], [2.397, 8.177, 23.343], [4.149, 9.321, 23.765], [0.648, 4.074, 23.769], [3.07, 3.824, 16.952], [7.648, 1.632, 23.715], [2.104, 1.09, 17.818], [4.147, 1.63, 23.71], [2.398, 4.399, 21.952], [9.397, 1.678, 21.759], [5.898, 8.175, 23.339], [9.397, 8.176, 23.339], [4.169, 0.339, 19.902], [8.182, 3.326, 16.715], [0.182, 8.329, 12.471], [9.5, 5.384, 18.249], [4.483, 2.268, 14.996], [0.338, 1.112, 15.537], [0.284, 9.239, 14.038], [4.163, 9.452, 18.842], [8.102, 7.453, 15.568], [5.752, 5.969, 18.362], [7.441, 6.165, 16.398], [0.953, 9.17, 16.446], [9.858, 3.839, 14.288], [0.672, 4.553, 18.066], [10.048, 6.934, 12.833], [1.912, 8.308, 12.242], [7.314, 7.63, 14.035], [9.652, 2.604, 15.791], [8.181, 1.801, 14.781], [6.102, 8.691, 13.133], [5.794, 3.781, 17.138], [3.857, 9.502, 15.414], [1.826, 3.012, 14.282], [8.244, 3.055, 13.405]]}, "run_times": ["melt and quench of 2 cells with the learned potential PET-MAD, 64 runs (168 atoms): 2,579 to 6,578 s each on 4 vCPUs (AMD EPYC, Intel Xeon).", "r²SCAN relaxation, 128 runs (168 atoms): 126 to 1,663 s each on 16 vCPUs (AMD EPYC, Intel Xeon).", "HSE06 single point, 4 runs (168 atoms): 616 to 1,709 s each on 16 vCPUs (AMD EPYC, Intel Xeon)."]}